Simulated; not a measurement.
{"formula": "EuY3", "space_group": "Imm2", "property": "plasma frequency and Fermi velocity", "method": {"name": "r²SCAN", "program": "The DFT code and BoltzTraP2 26.3.1", "known_error": "In our tests on 28 metals, its plasma frequencies missed the measured ones by 13% in the median and were mostly too high, most of all in the magnets Fe and FeSn, at 1.7 and 2.6 times the measured."}, "notes": ["BoltzTraP2 interpolated the bands from 3978 irreducible k-points. The sums over the Fermi surface are at 300 K, without spin–orbit coupling. The plasma frequency is Drude's, unscreened. All electrons are taken to have one mean free path λ, which isn't calculated. Correlations that make electrons heavier are left out.", "These are the figures of the magnetic order that is given, and can change much with that order.", "The remaining notes are on the crystal's structure and ground state.", "r²SCAN puts Eu's filled 4f levels too high, which narrows the gap of a compound of divalent Eu or closes it, and its volume can be 5% too small.", "r²SCAN can give a metal moments that are too large, or that the real one lacks, and can choose the wrong order."], "caution": "The crystal's structure or ground state is in some doubt; see the notes after the results.", "structure": {"cell": {"a": 3.687, "b": 11.792, "c": 6.419}, "sites": [["Eu", "2a", 0, 0, 0], ["Y", "2b", 0, 0.5, -0.0009], ["Y", "4d", 0, 0.2484, 0.3322]], "relaxed_in": "r²SCAN", "starting_structure": "a calculated one from the Alexandria database"}, "values": {"plasma_frequency_eV": 1.75, "rms_fermi_velocity_1e5_m_per_s": 2.55, "resistivity_times_mean_free_path_1e-16_ohm_m2": 42.5, "lowest_plasma_frequency_eV": 0.56, "highest_plasma_frequency_eV": 2.29, "resistivity_times_mean_free_path_along_best_axis_1e-16_ohm_m2": 25.5, "resistivity_times_mean_free_path_along_worst_axis_1e-16_ohm_m2": 353}, "ground_state": {"method": "r²SCAN", "program": "dft", "energy_above_hull_meV_per_atom": 26, "magnetic_order": "antiferromagnetic"}, "notes_on_the_results": {"notes": ["The plasma frequency is 2.29 eV along a, 1.92 along c and 0.56 along b, with a root mean square of 1.75. On their own k-mesh, these sums have 0.63 states per eV and atom at the Fermi level.", "The resistivity times λ is 25.5 × 10⁻¹⁶ Ω m² along a, 35.0 along c and 353 along b, with a harmonic mean of 42.5.", "The remaining notes are on the crystal's structure and ground state.", "Learned potentials relaxed some other structures of this formula and put them higher, and DFT didn't calculate them, so one may still be lower.", "In its magnetic order, a distortion shifts atoms by up to 0.03 Å, which is averaged out in the structure that is given."]}, "run_times": {"this_property": ["r²SCAN single point with band energies, 14 runs (8 atoms, 768 k-points, spin-polarised): from 61 s (bands at 80 k-points) to 3.5 min (bands at 796 k-points) on 16 vCPUs, summing to 28 min.", "BoltzTraP2, band interpolation and Boltzmann transport, 4 runs (8 atoms): from 4 s (18 bands, 80 irreducible k-points) to 12 s (20 bands, 1,482 irreducible k-points) on 4 vCPUs (AMD EPYC), summing to 30 s.", "BoltzTraP2, band interpolation and Boltzmann transport (8 atoms, 20 bands, 3,978 irreducible k-points): 51 s on 32 vCPUs (AMD EPYC).", "Together these used 8.1 vCPU-hours."]}}